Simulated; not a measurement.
{"formula": "LiTl2AlCl6", "space_group": "Fm-3m", "property": "orbital make-up of the electronic states", "method": {"name": "r²SCAN, with Löwdin's projections of the states", "program": "our DFT code", "known_error": "In our tests on 61 crystals, our DFT code and VASP agreed within 0.05 eV on a centre and 1 point on a share nine times in ten, but another choice of orbitals often changes a share by 10 to 60% of itself, and typically moves a centre by 0.1 eV, or by 0.3 for an early metal's d and 0.7 for a metal's p."}, "notes": ["Our DFT code projects the states on free atoms' orbitals, made orthogonal by Löwdin's method, and our own script averages over energy, so counts and shares are approximate.", "A shell's centre is the mean energy of the middle 80% of its filled states, over all its element's atoms, and its marks are the means around their 10% and 90% points. Its count includes its share of the bonds, so a formally empty shell has one too.", "Energies are from the valence-band top, and states are counted down to −17 eV. A shell may have gaps between its marks, so its centre is a mean and needn't be a level. Weight in a distant band can pull a mark far out, and the centre too.", "The shares of the highest filled and the lowest empty state are means over any states that are degenerate with them. Those within 0.3 eV can differ, since a flatter band nearby can outweigh that state.", "The rest of the states lies in shells that aren't named, such as most elements' outer s, or in no orbital, as between the atoms. Most metals' empty p shells aren't projected on, so their neighbours' counts and shares take in part of that weight.", "These states are calculated without spin–orbit coupling, which would split Tl 6p.", "The remaining notes are on the crystal's structure and ground state.", "Without spin–orbit coupling, the gap in r²SCAN of a halide of Tl or Pb is typically about 10% too narrow.", "With spin–orbit coupling a gap in r²SCAN is usually too narrow, so it needn't be nearer the real one than the gap without."], "values": {"filled_shells": {"Tl 6s": {"electrons_per_atom": 2.0, "centre_eV": -2.48, "lower_mark_eV": -3.9, "upper_mark_eV": -0.3}, "Tl 6p": {"electrons_per_atom": 0.7, "centre_eV": null, "lower_mark_eV": null, "upper_mark_eV": -0.8}, "Al 3p": {"electrons_per_atom": 1.5, "centre_eV": null, "lower_mark_eV": null, "upper_mark_eV": -2.9}, "Cl 3p": {"electrons_per_atom": 5.5, "centre_eV": -1.59, "lower_mark_eV": -3.7, "upper_mark_eV": -0.3}}, "shares_within_0.3_eV_of_the_valence_band_top_percent": {"Cl 3p": 86, "Tl 6s": 13, "the rest": 1}, "shares_within_0.3_eV_of_the_conduction_band_bottom_percent": {"Tl 6p": 70, "Cl 3p": 5, "the rest": 24}, "shares_of_the_highest_filled_state_percent": {"Cl 3p": 63, "Tl 6s": 36, "the rest": 1}, "shares_of_the_lowest_empty_state_percent": {"Tl 6p": 85, "Cl 3p": 2, "the rest": 13}}, "structure": {"cell": {"a": 9.791}, "sites": [["Li", "4a", 0, 0, 0], ["Tl", "8c", 0.25, 0.25, 0.25], ["Al", "4b", 0.5, 0.5, 0.5], ["Cl", "24e", 0.2619, 0, 0]], "relaxed_in": "r²SCAN", "starting_structure": "a calculated one from the Open Quantum Materials Database"}, "ground_state": {"method": "r²SCAN", "program": "our DFT code", "energy_above_hull_meV_per_atom": 27, "magnetic_order": "none"}, "notes_on_the_results": {"notes": ["Part of Tl 6p lies far down, among the s bands, which pull its lower mark down to −14.3 eV, and can pull its centre too, which comes out at −4.13 eV, so neither is given as a value.", "Part of Al 3p lies far down, among the s bands, which pull its lower mark down to −14.0 eV, and can pull its centre too, which comes out at −8.18 eV, so neither is given as a value."]}, "run_times": {"this_property": ["Our DFT code, r²SCAN single point with density of states (10 atoms, 5×5×5 k-mesh, 10×10×10 k-mesh for the density of states): 4 s on 16 vCPUs (AMD EPYC)."]}}